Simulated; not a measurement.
{"defect": "O in place of N", "place": "4.4 Å inside the electrode from interface 1", "stack": "monoclinic HfO₂(010) between TiN(001) electrodes with 7.5 more O per nm²", "series": ["O in place of N, in a stack of monoclinic HfO₂(010) between TiN(001) electrodes with 7.5 more O per nm², by its depth"], "model": "The clean cell has 304 atoms and an area of 107 Å², with sides of 10.6 and 10.7 Å. It repeats the electrode and the oxide with no vacuum, so it's a shorted capacitor with two interfaces, whose outer planes of metal are 21.9 Å apart. The electrode is 5 atomic planes of rock-salt TiN(001). It's strained by +2.5% and −3.0% in the plane, to fit the oxide, which has r²SCAN's lattice. The oxide has 8 O atoms beyond its formula for each interface. From interface 1 to 2, its planes of 8 cations have 16, 16, 16, 16, 16, 16, 16 and 16 O atoms before, between and after them. The learned potential PET-MAD annealed its faces from 2200 K, with springs that kept the electrode whole and the layers from mixing. r²SCAN took the lowest of 3 such stacks, tried 14 local disturbances on it (none of the last round lowered it by over 0.06 eV), and relaxed its atoms and period. It is one model, and a real interface has many structures.", "method": "Plane-wave PAW DFT, with waves that fade out about a cutoff of 510 eV and end at 561, a shifted 2×2×1 k-mesh and 0.2 eV of Gaussian smearing, extrapolated to none. The meta-GGA r²SCAN relaxed all the atoms. The screened hybrid HSE06, the meta-GGA LAK and the GGA PBEsol are single points on its structures. Each functional's last run had a search for lower electronic states, and a free spin unless a note says otherwise. A hybrid gives the oxide the widest gap of these, and is the least suited to the metal. The learned potential PET-MAD relaxed 11 starts at this site. r²SCAN relaxed 1 of the resulting forms. Before r²SCAN's lowest form was chosen, another learned potential relaxed 64 distortions of the best so far, which gave no new form to try. The lattice is the clean stack's. Every formation energy includes r²SCAN's step to a 4×4×1 mesh, which is +0.17 eV. The oxide's band edges are its bulk's in the same functional, lined up by the potential at its inner atoms. The cell is neutral, so any charge on the defect comes from the electrodes, whose Fermi level sets it. Every value is for this cell's 9.4 × 10¹³ defects per cm², with no correction to a lone defect. Inside the oxide that density favours smaller charges, lowers a positive defect's levels and raises a negative one's. No value has vibrations or temperature.", "known_errors": "Against 10 measured barriers for electrons, in stacks with stoichiometric interfaces, HSE06 was 1.34 eV off on average (42% of their size), mostly too low. That failed our check, as it did no better between like cases than predicting no change. Against 8 measured barriers for electrons, in stacks with oxidised interfaces, HSE06 was 0.80 eV off on average (25% of their size), mostly too low. That failed our check, as it did no better between like cases than predicting no change. A defect's shift of the barrier had the measured sign in 9 of 9 cases in HSE06, as a median over sites, though 7 of those medians were under 0.1 eV. No formation energy or size of a shift was checked. Where this model's barriers differ from a real gate's, a defect inside the oxide can take another charge there, and its energy differs by about its charge times that. In r²SCAN, doubling the cell's area (at one k-point) lowered the formation energies of charged defects inside the oxide by 0.07 to 0.21 eV in HfO₂ (four cases, averaging 3.5% of their mean size) and by 0.4 to 0.5 eV in SiO₂ (three, 23%). It moved two in amorphous Al₂O₃ by −0.1 and +0.7 eV, the second of which had rebuilt the small cell's glass, and two at an interface by up to 0.06 eV. A harder search, from other random starts, agreed within 0.02 eV in 22 of 23 sampled cases, and lowered one O vacancy in a glass by 1.4 eV (23%). Both used only PET-MAD. Further starts from another learned potential lowered 5 of 50 cases by over 0.1 eV, by a median of 0.4 eV (19%) and up to 4.8, and the method says whether this case had those. No search annealed, so a lower form can still be missed, above all in a glass.", "conventions": "A formation energy exchanges atoms with O₂ molecules and N₂ molecules. Edges and peaks count from the Fermi level, and the near atoms' places from the defect, with z rising through the oxide from interface 1 to 2. The barrier runs from the Fermi level to the oxide's conduction edge. The bands' shift fades towards a far electrode because the two are shorted. The barrier's shift follows that of the bands back to the nearer interface, and a positive one raises the electrode's effective work function.", "the_site_in_the_clean_stack_in_r²SCAN": [{"atom": "N52", "bonds_angstrom": ["Ti 2.06", "Ti 2.06", "Ti 2.10", "Ti 2.11", "Ti 2.32", "Ti 2.39"], "bader_charge": -1.76}], "formation_energy_eV": {"HSE06": -2.0, "LAK": -2.15, "r²SCAN": -2.11, "PBEsol": -2.01}, "electron_barrier_of_the_clean_interface_eV": {"HSE06": 2.23, "LAK": 2.04, "r²SCAN": 1.93, "PBEsol": 1.67}, "shift_of_that_barrier_eV": {"HSE06": -0.04, "LAK": -0.03, "r²SCAN": -0.03, "PBEsol": -0.03}, "agreement_of_the_functionals": {"formation_energy": "the same sign in all, with a spread of 0.15 eV, or 7% of its mean size", "shift_of_the_barrier": "the same sign in all, with a spread of 0.01 eV"}, "relaxed_structure": {"r²SCAN": {"bonds_angstrom": {"O305": {"Ti56": 2.15, "Ti63": 2.15, "Ti55": 2.21, "Ti64": 2.22, "Ti85": 2.38, "Ti37": 2.48}}, "largest_move_of_a_host_atom_angstrom": {"within 5 Å": 0.11, "beyond": 0.05}, "near_atoms_angstrom": {"O305": [0.0, 0.0, 0.0], "Ti56": [-2.1, 0.45, 0.01], "Ti63": [2.1, -0.45, -0.04], "Ti55": [0.33, 2.18, -0.02], "Ti64": [-0.29, -2.2, -0.02], "Ti85": [0.04, -0.02, 2.38], "Ti37": [-0.01, 0.02, -2.48], "N53": [-2.34, -1.67, -0.03], "N51": [2.35, 1.67, -0.04], "N73": [0.32, 2.07, 2.04], "N31": [2.01, -0.4, -2.1], "N26": [-2.01, 0.39, -2.1], "N80": [-0.3, -2.09, 2.05], "N79": [2.03, -0.44, 2.12], "N25": [0.31, 2.07, -2.12], "N74": [-2.03, 0.41, 2.16], "N32": [-0.31, -2.05, -2.19]}}}, "electrons": {"HSE06": {"oxide_edges_nearest_the_defect_in_the_clean_stack_eV": {"valence": -3.45, "conduction": 2.23}, "bader_charges": {"O305": -1.45, "Ti56": 1.9, "Ti63": 1.97, "Ti55": 1.94, "Ti64": 1.96, "Ti85": 2.05, "Ti37": 2.05}, "their_changes_from_the_clean_stack": {"Ti56": 0.01, "Ti63": 0.02, "Ti55": 0.0, "Ti64": 0.01, "Ti85": 0.02, "Ti37": 0.01}, "spin_on_the_near_atoms_muB": 0.01, "shift_of_the_oxide's_bands_eV_by_distance_from_that_interface": {"4 Å": -0.03, "8 Å": -0.03, "11 Å": -0.03, "14 Å": -0.03, "17 Å": -0.02}}, "LAK": {"oxide_edges_nearest_the_defect_in_the_clean_stack_eV": {"valence": -2.76, "conduction": 2.04}, "bader_charges": {"O305": -1.44, "Ti56": 1.92, "Ti63": 1.98, "Ti55": 1.96, "Ti64": 1.97, "Ti85": 2.05, "Ti37": 2.06}, "their_changes_from_the_clean_stack": {"Ti56": 0.0, "Ti63": 0.01, "Ti55": 0.0, "Ti64": 0.0, "Ti85": 0.01, "Ti37": 0.01}, "spin_on_the_near_atoms_muB": 0.0, "shift_of_the_oxide's_bands_eV_by_distance_from_that_interface": {"4 Å": -0.02, "8 Å": -0.02, "11 Å": -0.03, "14 Å": -0.02, "17 Å": -0.02}}, "r²SCAN": {"oxide_edges_nearest_the_defect_in_the_clean_stack_eV": {"valence": -2.65, "conduction": 1.93}, "bader_charges": {"O305": -1.42, "Ti56": 1.86, "Ti63": 1.92, "Ti55": 1.89, "Ti64": 1.91, "Ti85": 1.99, "Ti37": 2.0}, "their_changes_from_the_clean_stack": {"Ti56": 0.01, "Ti63": 0.01, "Ti55": 0.0, "Ti64": 0.0, "Ti85": 0.02, "Ti37": 0.01}, "spin_on_the_near_atoms_muB": 0.0, "shift_of_the_oxide's_bands_eV_by_distance_from_that_interface": {"4 Å": -0.02, "8 Å": -0.02, "11 Å": -0.03, "14 Å": -0.02, "17 Å": -0.02}}, "PBEsol": {"oxide_edges_nearest_the_defect_in_the_clean_stack_eV": {"valence": -2.3, "conduction": 1.67}, "bader_charges": {"O305": -1.36, "Ti56": 1.76, "Ti63": 1.81, "Ti55": 1.79, "Ti64": 1.8, "Ti85": 1.88, "Ti37": 1.89}, "their_changes_from_the_clean_stack": {"Ti56": 0.01, "Ti63": 0.02, "Ti55": 0.01, "Ti64": 0.01, "Ti85": 0.02, "Ti37": 0.01}, "spin_on_the_near_atoms_muB": 0.0, "shift_of_the_oxide's_bands_eV_by_distance_from_that_interface": {"4 Å": -0.02, "8 Å": -0.02, "11 Å": -0.02, "14 Å": -0.02, "17 Å": -0.02}}}, "run_times": ["search of the defect's forms with the learned potential PET-MAD (304 atoms): 111 s on 16 vCPUs (Intel Xeon).", "relaxation with r²SCAN, 2 runs (304 atoms): 142 to 276 s each on 16 vCPUs (AMD EPYC).", "single point with r²SCAN, 4 runs (304 atoms): 286 to 1,089 s each on 32 vCPUs (AMD EPYC).", "relaxations with a learned potential, and not DFT (304 atoms): 11 s on one shared H100.", "single point with HSE06, 2 runs (304 atoms): 545 to 745 s each on one H200.", "single point with LAK, 2 runs (304 atoms): 719 to 851 s each on 32 vCPUs (AMD EPYC).", "single point with PBEsol, 2 runs (304 atoms): 434 to 602 s each on 32 vCPUs (AMD EPYC)."]}